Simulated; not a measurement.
{"formula": "Bi2MoSbO8", "space_group": "Cmmm", "property": "magnetic ground state among collinear orders", "method": {"name": "r²SCAN+U (U = 2.7 eV on Mo)", "program": "dft", "known_error": "On oxides and halides with a U in our tests, it told rightly whether a magnet has a net moment or is an antiferromagnet in 158 of 184, missed measured ordered moments by 0.3 μB on average, and gave an order to 10 of 11 that really have none. Its competing phases and elements may have used any of our builds. Put on one zero, their energies agreed within 0.13 meV per atom in nine of ten, but about one magnetic run in fifty ended in another state."}, "notes": ["The moments are spins alone, and a site's is that within a sphere whose radius is about 0.4 of its atom's shortest bond. That holds only a third to three quarters of a 4d or 5d ion's spin.", "A label such as O1 counts that element's sites, in the structure's order.", "The values with spin–orbit coupling rest on a further run, with no atom moved and the spins started along c. All the others leave it out.", "The gap in r²SCAN+U may be too narrow, but a U on Mo or W can also open a gap in a crystal that is really a metal.", "A U can give moments to a compound with one d electron that really has none, as it does the metal SrVO₃, and VO₂, whose ions really pair."], "caution": "Some of these results are doubtful; see the notes after them.", "structure": {"cell": {"a": 7.128, "b": 7.236, "c": 6.557}, "sites": [["Bi", "4k", 0, 0, 0.2512], ["Mo", "2b", 0.5, 0, 0], ["Sb", "2c", 0.5, 0, 0.5], ["O", "4g", 0.2423, 0, 0], ["O", "4h", 0.2184, 0, 0.5], ["O", "8n", 0, 0.3266, 0.2569]], "relaxed_in": "r²SCAN+U (U = 2.7 eV on Mo)", "starting_structure": "a calculated one from the Alexandria database"}, "values": {"magnetic_order": "antiferromagnetic", "kind_of_order_is_decided_in_this_method": true, "net_moment_μB_per_formula_unit": 0.0, "site_moments_μB": {"Mo": [0.51, -0.51], "O1": [0.05, -0.05]}, "with_spin_orbit": {"sizes_of_spin_moments_μB": {"Mo": 0.5}}, "without_it_on_the_same_k_points": {"sizes_of_spin_moments_μB": {"Mo": 0.5}}, "list_of_orders": [{"order": "the ground state's order (spins opposed in all of the Mo–Mo pairs at 5.08 Å and all at 6.56 Å)", "energy_meV_per_magnetic_atom": -6.9}, {"order": "spins opposed in half of the Mo–Mo pairs at 5.08 Å and all at 6.56 Å", "energy_meV_per_magnetic_atom": -6.4}, {"order": "spins opposed in none of the Mo–Mo pairs at 5.08 Å and all at 6.56 Å", "energy_meV_per_magnetic_atom": -5.5}, {"order": "spins opposed in half of the Mo–Mo pairs at 5.08 Å and none at 6.56 Å", "energy_meV_per_magnetic_atom": -0.8}, {"order": "parallel spins", "energy_meV_per_magnetic_atom": 0}]}, "ground_state": {"method": "r²SCAN+U", "program": "dft", "energy_above_hull_meV_per_atom": 143}, "notes_on_the_results": {"notes": ["By their coarse meshes of k-points, the list's energies can be several meV off.", "Spins are opposed in all of the Mo–Mo pairs at 5.08 Å and in all at 6.56 Å.", "This is the lowest state found from seven collinear starts. The list's distances and energies, per Mo, are from rougher runs with fewer k-points, on the structure relaxed from parallel spins. With the full k-points, and relaxed only where that promised a gain, this state lies 6.8 meV per Mo below parallel spins. Relaxing this order promised next to no gain, so its structure is the one to which the parallel start relaxed. The list leaves out further states, from −0.5 up.", "The electrons with a U may settle in several states, and this is the lowest that a search found in this cell."]}}